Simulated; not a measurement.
{"formula": "Cu2Ag3", "space_group": "C2/m", "property": "electric field gradients and quadrupole couplings", "method": {"name": "r²SCAN", "program": "dft", "known_error": "In our tests on 74 crystals, 83 quadrupole couplings of various elements lay typically 10% from the measured ones, and within 25% four times in five, though small ones can be far off."}, "caution": "Some of these results are doubtful; see the notes after them.", "structure": {"cell": {"a": 9.504, "b": 2.857, "c": 11.107, "beta": 97.05}, "sites": [["Cu", "4i", 0.0136, 0, 0.3744], ["Cu", "4i", 0.3495, 0, 0.4735], ["Ag", "4i", 0.1442, 0, 0.0572], ["Ag", "4i", 0.2789, 0, 0.7132], ["Ag", "4i", 0.4321, 0, 0.171]], "relaxed_in": "r²SCAN", "starting_structure": "a calculated one from the Open Quantum Materials Database"}, "values": {"sites": null}, "ground_state": {"method": "r²SCAN", "program": "dft", "energy_above_hull_meV_per_atom": 58, "magnetic_order": "none"}, "notes_on_the_results": {"notes": ["The gradients are for atoms at rest. Vzz is the tensor's principal value of largest size, in 10²¹ V/m², and η its asymmetry. C_Q is the size of eQVzz/h, for ⁶³Cu, which has spin 3/2 and Q = −220 mb (Stone, IAEA, INDC(NDS)-0833, 2021). A site's number counts its element's sites in the structure's order. None is given as a value, since a gradient at Cu didn't settle.", "At Cu1, Vzz = −0.38 at 54° to its shortest bond (to Cu) and η = 0.86, so ⁶³Cu has C_Q = 2.03 MHz and its NQR line at 1.14 MHz. A coarser mesh of k-points changes it by 23%.", "The gradient at Cu2 didn't settle, since its Vzz of about +0.31 changes by 0.14 on a coarser mesh of k-points.", "By Löwdin's projections, Cu1's d orbitals hold 9.83 electrons, and dxy + dx²−y² − (dxz + dyz)/2 − dz² is 0.00, with z along the axis of Vzz. These counts move charge from anions to cations, so they compare only between sites with like neighbours, and to about 0.03 electron. A positive imbalance makes Vzz more positive, but uneven p orbitals, which aren't counted, often outweigh it.", "Vzz at other sites: Ag1 +0.37, Ag2 +0.87, Ag3 +0.43. Vzz at Ag3 is unsure, since it changes much with the k-points.", "At another element's site that isn't called unsure, a coarser mesh of k-points may change the gradient by up to a quarter, or by 0.04 × 10²¹ V/m² where it is small.", "The remaining notes are on the crystal's structure and ground state.", "Another structure of this formula, one from OQMD in space group P4/nmm, lies 19 meV per atom below the crystal."]}, "run_times": {"this_property": ["r²SCAN single point with electric field gradients, 2 runs (10 atoms): 37 s (1,458 k-points) and 95 s (2,700 k-points) on 16 vCPUs (Intel Xeon).", "r²SCAN single point (10 atoms, 648 k-points): 29 s on 16 vCPUs (Intel Xeon).", "Together these used 43 vCPU-minutes."]}}